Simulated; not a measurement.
{"formula": "Sc4HfAu5", "space_group": "P4/mmm", "property": "electric field gradients and quadrupole couplings", "method": {"name": "r²SCAN", "program": "dft", "known_error": "In our tests on 74 crystals, none a known magnet or with a U, 83 quadrupole couplings lay typically 10% from the measured ones, but small ones can be far off, and in four salts with nearly degenerate d orbitals Fe's Mössbauer splittings were mostly 1.6 to 3 times too large."}, "notes": ["Spin–orbit coupling is left out, which can move the gradients at and beside Hf and Au. In our tests it moved some heavy elements' by next to nothing, and Bi's in Bi₂Se₃ by over half.", "The gradients are those of the magnetic state, whose order, uneven filling of the orbitals or slight distortion can give a site a gradient or an asymmetry that the structure's symmetry forbids."], "caution": "Some of these results are doubtful; see the notes after them.", "structure": {"cell": {"a": 3.368, "c": 17.083}, "sites": [["Sc", "2g", 0, 0, 0.2013], ["Sc", "2g", 0, 0, 0.4004], ["Hf", "1a", 0, 0, 0], ["Au", "1d", 0.5, 0.5, 0.5], ["Au", "2h", 0.5, 0.5, 0.1008], ["Au", "2h", 0.5, 0.5, 0.3008]], "relaxed_in": "r²SCAN", "starting_structure": "a calculated one from the Alexandria database"}, "values": {"sites": null}, "ground_state": {"method": "r²SCAN", "program": "dft", "energy_above_hull_meV_per_atom": 36, "magnetic_order": "ferromagnetic", "kind_of_order_is_decided_in_this_method": false}, "notes_on_the_results": {"notes": ["The gradients are for atoms at rest. Vzz is the tensor's principal value of largest size, in 10²¹ V/m², and η its asymmetry. C_Q is the size of eQVzz/h, for ¹⁹⁷Au, which has spin 3/2 and Q = +547 mb (Stone, IAEA, INDC(NDS)-0833, 2021). A site's number counts its element's sites in the structure's order. None is given as a value, since a gradient at Au didn't settle.", "The gradient at Au1 didn't settle, since its Vzz of about −0.03 changes by 0.07 on a coarser mesh of k-points.", "The gradient at Au2 didn't settle, since its Vzz of about +0.34 changes by 0.15 on a coarser mesh of k-points.", "The gradient at Au3 didn't settle, since its Vzz of about +0.39 changes by 0.25 on a coarser mesh of k-points.", "Vzz at other sites: Sc1 −0.22, Sc2 +0.01, Hf +8.77.", "At another element's site that isn't called unsure, a coarser mesh of k-points may change the gradient by up to a quarter, or by 0.04 × 10²¹ V/m² where it is small.", "The remaining notes are on the crystal's structure and ground state.", "The magnetic order is undecided, since the lowest states are too close to rank with confidence. DFT often gives a metal weak moments that the real one lacks, so this one's may not be real."]}, "run_times": {"this_property": ["r²SCAN single point with electric field gradients, 2 runs (10 atoms, spin-polarised, 800 eV cutoff): 2.5 min (968 k-points) and 3.3 min (2,028 k-points) on 16 vCPUs (AMD EPYC)."]}}